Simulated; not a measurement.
{"formula": "Y8IrAu2", "space_group": "C2/m", "property": "relaxed structure and formation energy", "method": {"name": "r²SCAN", "program": "our DFT code", "known_error": "On alloys and other crystals with few anions or none in our tests, it missed measured formation enthalpies by 0.05 eV per atom and volumes by 1.5% on average. Its competing phases and elements may have used any of our builds. Put on one zero, their energies agreed within 0.13 meV per atom in nine of ten, but about one magnetic run in fifty ended in another state."}, "notes": ["A learned potential took the relaxation's first steps, and DFT finished it. No distortion of lower symmetry was looked for, except any that an order of spins or orbitals brings, so the crystal may be unstable against one.", "The values with spin–orbit coupling rest on a further run, with no atom moved and the spins started along c. All the others leave it out. In our tests on six compounds, our DFT code and VASP differed by 0.01 eV per atom on average in the coupling's effect on the formation energy.", "The hull is built from a list of measured and predicted phases of these elements, in the same method. Most of those were relaxed by a learned potential and then loosely by DFT, which in a few left the potential's cell as it was.", "In our tests the cohesive energies of 22 transition metals missed by 0.4 eV per atom on average, and a compound carries its elements' errors in proportion.", "The states at the Fermi level are averaged over about 0.1 eV.", "A label such as Y1 counts that element's sites, in the structure's order.", "The formation energy is relative to hcp Y (ferromagnetic in r²SCAN, unlike the real metal; the moments lower that metal by about 40 meV per Y atom), fcc Ir and fcc Au.", "Our list of phases has no other structure of this formula, so none was compared."], "caution": "Some of these results are doubtful; see the notes after them.", "structure": {"cell": {"a": 17.571, "b": 5.128, "c": 6.804, "beta": 106.33}, "sites": [["Y", "4i", 0.0891, 0, 0.4331], ["Y", "4i", 0.162, 0, 0.9677], ["Y", "4i", 0.2975, 0, 0.6834], ["Y", "4i", 0.4688, 0, 0.2061], ["Ir", "2a", 0, 0, 0], ["Au", "4i", 0.3134, 0, 0.2777]], "relaxed_in": "r²SCAN", "before_relaxation": {"source": "a calculated one from the Alexandria database", "space_group": "C2/m", "cell": {"a": 17.601, "b": 5.134, "c": 6.812, "beta": 105.89}, "sites": [["Y", "4i", 0.089, 0, 0.4351], ["Y", "4i", 0.1609, 0, 0.97], ["Y", "4i", 0.2969, 0, 0.683], ["Y", "4i", 0.4697, 0, 0.2082], ["Ir", "2a", 0, 0, 0], ["Au", "4i", 0.3135, 0, 0.2755]]}}, "values": {"formation_energy_eV_per_atom": -0.559, "energy_above_hull_meV_per_atom": 46, "cohesive_energy_eV_per_atom": 4.83, "band_gap_eV": 0.0, "states_at_fermi_level_per_eV_per_atom": 0.54, "unenhanced_sommerfeld_coefficient_mJ_per_K2_per_mol_of_atoms": 1.28, "density_g_per_cm3": 7.32, "volume_Å3_per_atom": 26.74, "magnetic_order": "antiferromagnetic", "kind_of_order_is_decided_in_this_method": false, "net_moment_μB_per_formula_unit": 0.0, "formation_energy_with_spin_orbit_eV_per_atom": -0.575, "band_gap_with_spin_orbit_eV": 0.0, "states_at_fermi_level_with_spin_orbit_per_eV_per_atom": 0.56, "dimensions_of_bonding": 3, "is_polar": false, "nearest_neighbours_Å": {"Y–Au": 2.85, "Y–Ir": 2.92}, "neighbours": {"Y1": "1 Ir at 2.92 Å, 2 Au at 3.39 Å and 8 Y at 3.40 to 3.73 Å", "Y2": "3 Au (1 at 2.89 and 2 at 3.16 Å), 1 Ir at 2.92 Å and 7 Y at 3.42 to 3.73 Å", "Y3": "3 Au (1 at 2.85 and 2 at 3.28 Å) and 8 Y at 3.43 to 3.64 Å", "Y4": "1 Au at 2.91 Å, 2 Ir at 3.05 Å and 5 Y (1 at 3.29, 2 at 3.40 and 2 at 3.42 Å)", "Ir": "8 Y (4 at 2.92 and 4 at 3.05 Å) [cube]", "Au": "9 Y at 2.85 to 3.39 Å"}, "lowest_mixture_of_other_formulas": [{"formula": "Y2Au", "space_group": "Pnma", "share_of_atoms": 0.545, "formation_energy_eV_per_atom": -0.709, "structure_is_from": "the Materials Project"}, {"formula": "Y5Ir2", "space_group": "C2/c", "share_of_atoms": 0.318, "formation_energy_eV_per_atom": -0.685, "structure_is_from": "the Materials Project"}, {"formula": "Y", "share_of_atoms": 0.136}], "energy_above_that_mixture_meV_per_atom": 46}, "notes_on_the_results": {"notes": ["The magnetic order is undecided, since the lowest states are too close to rank with confidence. Only some starts reach its moments, and DFT often gives such a metal moments that the real one lacks, so this one's may not be real."]}, "run_times": {"relaxation_and_ground_state": ["The learned potential PET-MAD, first guess at the structure, which DFT may not use (11 atoms): 12 s on 4 vCPUs (AMD EPYC).", "Our DFT code, r²SCAN single point, 2 runs (11 atoms): 16 s (135 k-points, light settings) and 23 s (36 k-points, spin-polarised) on 4 vCPUs (AMD EPYC).", "Our DFT code, r²SCAN single point, 19 runs: from 12 s (11 atoms, 320 k-points) to 2.9 min (22 atoms, 192 k-points, spin-polarised) on 16 vCPUs (AMD EPYC), summing to 15 min.", "Our DFT code, r²SCAN relaxation, 2 runs (11 atoms, 144 k-points, 6 steps): 18 s and 36 s (spin-polarised) on 16 vCPUs (AMD EPYC).", "Our DFT code, r²SCAN single point with band energies (22 atoms, 192 k-points, bands at 245 k-points, spin-polarised): 5.5 min on 16 vCPUs (AMD EPYC).", "Our DFT code, r²SCAN single point with density of states (22 atoms, 36 k-points, 288-point k-mesh for the density of states, spin-polarised): 87 s on 16 vCPUs (AMD EPYC).", "Our DFT code, r²SCAN+SOC single point with density of states (22 atoms, 36 k-points, 288-point k-mesh for the density of states): 5.8 min on 16 vCPUs (AMD EPYC).", "Together these used 7.8 vCPU-hours."]}}